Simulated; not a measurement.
{"formula": "Ag5ZnAl", "space_group": "Cmcm", "property": "plasma frequency and Fermi velocity", "method": {"name": "r²SCAN", "program": "The DFT code and BoltzTraP2 26.3.1", "known_error": "In our tests on 28 metals, its plasma frequencies missed the measured ones by 13% in the median and were mostly too high, most of all in the magnets Fe and FeSn, at 1.7 and 2.6 times the measured."}, "notes": ["BoltzTraP2 interpolated the bands from 1055 irreducible k-points. The sums over the Fermi surface are at 300 K, without spin–orbit coupling. The plasma frequency is Drude's, unscreened. All electrons are taken to have one mean free path λ, which isn't calculated. Correlations that make electrons heavier are left out."], "structure": {"cell": {"a": 7.416, "b": 5.994, "c": 10.799}, "sites": [["Ag", "4c", 0, 0.0545, 0.25], ["Ag", "16h", 0.2, 0.3593, 0.1111], ["Zn", "4c", 0, 0.6337, 0.25], ["Al", "4a", 0, 0, 0]], "relaxed_in": "r²SCAN", "starting_structure": "a calculated one from the Alexandria database"}, "values": {"plasma_frequency_eV": 6.24, "rms_fermi_velocity_1e5_m_per_s": 9.37, "resistivity_times_mean_free_path_1e-16_ohm_m2": 12.5, "lowest_plasma_frequency_eV": 5.81, "highest_plasma_frequency_eV": 6.75, "resistivity_times_mean_free_path_along_best_axis_1e-16_ohm_m2": 10.8, "resistivity_times_mean_free_path_along_worst_axis_1e-16_ohm_m2": 14.5}, "ground_state": {"method": "r²SCAN", "program": "dft", "energy_above_hull_meV_per_atom": 66, "magnetic_order": "none"}, "notes_on_the_results": {"notes": ["The plasma frequency is 6.75 eV along a, 6.14 along b and 5.81 along c, with a root mean square of 6.24. On their own k-mesh, these sums have 0.29 states per eV and atom at the Fermi level.", "The resistivity times λ is 10.8 × 10⁻¹⁶ Ω m² along a, 12.8 along b and 14.5 along c, with a harmonic mean of 12.5."]}, "run_times": {"this_property": ["r²SCAN single point with band energies, 8 runs (14 atoms, 192 k-points): from 10 s (bands at 160 k-points) to 62 s (bands at 527 k-points) on 16 vCPUs, summing to 3.7 min.", "BoltzTraP2, band interpolation and Boltzmann transport, 4 runs (14 atoms, 8 bands): from 12 s (435 irreducible k-points) to 19 s (1,055 irreducible k-points) on 4 vCPUs (AMD EPYC), summing to 66 s.", "Together these used 64 vCPU-minutes."]}}